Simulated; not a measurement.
{"formula": "NaMnSb", "space_group": "P4/nmm", "property": "Bader charges", "method": {"name": "r²SCAN, with Bader's analysis of the density", "program": "our DFT code", "known_error": "In our tests on over 100 crystals, our DFT code's and VASP's mean charges of an element differed by 0.01 e in the median, and by about 0.3 e at most, in perchlorates, where our DFT code's match a calculation with all the electrons."}, "notes": ["A Bader charge is not an oxidation state: in a salt it's usually smaller, and in an alloy it also counts how the atoms share the space.", "Our own script averages the atoms' charges, and gives any maximum of the density on a bond between two like atoms of a non-metal or metalloid to those atoms.", "The values leave out spin–orbit coupling.", "The remaining notes are on the crystal's structure and ground state.", "r²SCAN can choose the wrong magnetic order, or give one to a crystal that really has none."], "caution": "The crystal's structure or ground state is in some doubt; see the notes after the results.", "values": {"mean_charges_e": {"Na": 0.83, "Mn": 0.62, "Sb": -1.45}, "mean_basin_volumes_Å3": {"Na": 10.5, "Mn": 16.4, "Sb": 47.2}}, "structure": {"origin_choice": 2, "cell": {"a": 4.45, "c": 7.487}, "sites": [["Na", "2c", 0.25, 0.25, 0.348], ["Mn", "2a", 0.75, 0.25, 0], ["Sb", "2c", 0.25, 0.25, 0.7798]], "relaxed_in": "r²SCAN", "starting_structure": "a calculated one from the Materials Project"}, "ground_state": {"method": "r²SCAN", "program": "our DFT code", "energy_above_hull_meV_per_atom": 0, "magnetic_order": "antiferromagnetic"}, "notes_on_the_results": {"notes": ["The remaining notes are on the crystal's structure and ground state.", "Without a U, the gap in r²SCAN of a compound with moments on an open d shell can be several times too narrow."]}, "run_times": {"this_property": ["Our DFT code, r²SCAN single point with Bader charges (6 atoms, 294 k-points, spin-polarised): 35 s on 4 vCPUs (AMD EPYC)."]}}